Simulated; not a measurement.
{"formula": "Ca3Fe2O5Cl2", "space_group": "I4/mmm", "property": "magnetocrystalline anisotropy and orbital moments", "method": {"name": "r²SCAN with spin–orbit coupling, in the projected form, by second variation", "program": "dft", "known_error": "On insulators with first-row d³ or high-spin d⁵ ions in our tests, it missed the measured anisotropy by up to 0.35 meV per magnetic atom. On eight of those in the DFT code, second variation missed by up to 0.13 meV, which was half of that crystal's measured value, and gave the wrong sign for one with a tiny anisotropy. r²SCAN has no unique form for spins that can tilt. On 60 random magnets with small cells, in the DFT code but with older PAW data and coarser k-meshes, the spin–orbit part in its multicollinear form, which we trust less, differed from the projected form's by a median of 21%, and had the other sign for 6. In the projected form, second variation came within 10% of self-consistent runs for 56 of the 58 of those that had both."}, "notes": ["Spin–orbit coupling is added to the collinear state by second variation. In r²SCAN the spin moments within atomic spheres are Fe ±3.60 μB. This calculation leaves out the U, so its moments and gap differ from the ground state's. Without spin–orbit coupling, and on a rough k-mesh, the gap is about 1.9 eV.", "The anisotropy is for 0 K, and includes the dipolar energy. We haven't tested the orbital moments against measurements.", "The remaining notes are on the crystal's structure and ground state.", "In our tests on oxides, the gap in r²SCAN with a U missed measured ones by 0.5 eV on average, and was about as often too wide as too narrow.", "r²SCAN+U+rVV10 can choose the wrong magnetic order, or give one to a crystal that really has none."], "caution": "Some of these results are doubtful; see the notes after them.", "structure": {"cell": {"a": 3.859, "c": 22.872}, "sites": [["Ca", "2a", 0, 0, 0], ["Ca", "4e", 0, 0, 0.1554], ["Fe", "4e", 0, 0, 0.4179], ["O", "2b", 0, 0, 0.5], ["O", "8g", 0, 0.5, 0.0932], ["Cl", "4e", 0, 0, 0.2948]], "relaxed_in": "r²SCAN+U+rVV10 (U = 2.5 eV on Fe)", "starting_structure": "a calculated one from the Materials Project"}, "values": {"anisotropy_constant_MJ_per_m3": -0.31, "anisotropy_energy_meV_per_magnetic_atom": -0.16, "easy_plane_at_right_angles_to": "c", "direction_is_clear_of_the_known_error": false, "orbital_moments_μB": {"spins along c": {"Fe": 0.016}, "spins along [1 −1 0]": {"Fe": 0.017}}}, "ground_state": {"method": "r²SCAN+U+rVV10", "program": "dft", "energy_above_hull_meV_per_atom": 16, "magnetic_order": "antiferromagnetic"}, "notes_on_the_results": {"notes": ["In the calculated order, spins are opposed in all of the Fe–Fe pairs at 3.76 Å and in all at 3.86 Å. The real crystal's pattern can be another.", "The spins come out lying in the plane at right angles to c. Along c they cost 0.165 meV per magnetic atom more, so K = −0.310 MJ/m³. In our tests on insulators semilocal functionals have missed by as much as this K, so which direction is easiest is in some doubt. The order has less symmetry than the crystal, and this is for the domain whose spins are reversed by the shortest step along [1 −1 1] and kept by that along [111].", "In meV per magnetic atom, the energy along [1 −1 0] less that along c is made of −0.175 from spin–orbit coupling in second variation and +0.011 from the dipolar fields between the atoms (without a sample's shape). Half the change in each element's spin–orbit energy is Ca −0.001, Fe −0.189, O +0.012, Cl −0.001. That splits what two elements cause together equally between them, and would add up to the first part if second order were exact.", "Orbital moments are means over a site's atoms, projected on orthogonalised (Löwdin) atomic orbitals, in second variation, and positive where parallel to the atom's spin.", "The dipolar part is summed over the spin density of the run without spin–orbit coupling. It leaves out each atom's field on itself, taking an atom to be all the points that lie nearest to it. With touching spheres as the atoms, it would be +0.023 meV per magnetic atom, in place of +0.011.", "In its projected form, r²SCAN sees the spin density only along the direction that is being tested, so a tilt of the spins away from that direction has no exchange field.", "The finest k-mesh has 288 points, with a smearing of 0.05 eV. The directions are compared by their free energies at that smearing. The PAW data and the cutoff, of 594 eV, are the defaults of the DFT code."]}, "run_times": {"this_property": ["r²SCAN single point (24 atoms, 36 k-points, spin-polarised): 29 s on 4 vCPUs (Intel Xeon).", "NumPy and SciPy, dipolar sum over the spin density: 24 s on 4 vCPUs (Intel Xeon).", "r²SCAN single point with force-theorem magnetic anisotropy, continued from the converged state, 2 runs (24 atoms, 36 k-points, spin-polarised): 91 s and 4.3 min (288-point k-mesh for the non-self-consistent bands) on 4 vCPUs (Intel Xeon).", "Together these used 27 vCPU-minutes."]}}